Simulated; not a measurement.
{"material": "amorphous SiO₂/largely crystalline HfO₂ with an oxide layer of Th", "family": "dipole layers between amorphous silica and largely crystalline hafnia", "design": {"dopant": "Th", "codopant": null, "share": 50}, "added_cations_1e14_per_cm2": {"Th": 7.26}, "method": "Learned potentials made this structure. NEP89 quenched the two films, and PET-MAD relaxed them, and then, with every mass set to 25 u, melted the middle of the stack at 5000 K, held it at 3200 K for 4.5 ps, cooled it to 1400 K in 9 ps and then to 100 K, and relaxed it. r²SCAN at 500 eV (PAW, Γ point, dipole correction) then relaxed it for up to 12 steps, towards 0.12 eV/Å. Atoms tagged 0 stayed where the potentials put them, and those tagged 2 moved as one body. The undoped stacks' and crystalline oxides' values were calculated beforehand in the DFT code, with the same PAW files. A threshold shift is the vacuum step of a blank, which is the same stack with a layer of HfO₂, less this stack's.", "check_against_measurements": "This method missed its check: for six elements, differences between mean shifts were 0.32 V off, where 0.25 was allowed and predicting no change gives 0.44. That supports a large change's direction, and not its size. The other quantities are unchecked. No measured shift was compared for Th.", "limits": "There is no silicon channel, gate metal or fixed charge, and the layer was put at the interface by hand. The potentials have no explicit long-range electrostatics. PET-MAD's energies favour large dipoles more than r²SCAN's do, so it probably exaggerates differences between layers. The slab's free faces can set its gap. The melt's height is fixed by an assumed volume for each oxide, which the added thickness mostly repeats.", "note": "This is one small glass. Its step scatters from glass to glass by 0.6 to 1.2 V, depending on the layer, so only the mean of many is a prediction. A state's shares are as the DFT code divides it among the atoms, and another division would give other shares.", "zero_of_the_shifts": "The blank only adds HfO₂ to HfO₂, which should shift nothing, yet its vacuum step lies 0.26 ± 0.05 V from that of the stack with no layer, for an unknown cause. So the zero of these shifts is unsure by about that much, and those from the blank were mostly more negative than the measured ones.", "threshold_shift_of_all_cells_V": {"mean": -0.469, "standard_error": 0.066, "cells": 127, "mean_from_the_stack_with_no_layer": -0.197}, "r2SCAN": {"vacuum_step_hafnia_less_silica_eV": -0.105, "slab_gap_eV": 3.672, "highest_filled_state_shares": {"O": 0.96, "Si": 0.0, "Hf": 0.04, "Th": 0.0}, "lowest_empty_state_shares": {"O": 0.46, "Si": 0.04, "Hf": 0.01, "Th": 0.49}, "threshold_shift_V": -1.185, "largest_force_left_eV_per_angstrom": 0.091, "dopants": {"Th": {"effective_coordination_number": 5.59, "oxygen_bond_angstrom": 2.316, "share_of_its_oxygens_on_Si": 0.29, "share_of_its_oxygens_on_Hf": 0.77}}, "Si_O_Si_bridges": 43, "oxygens_on_one_Si": 11, "O_O_bonds": 0}, "structure_from_the_learned_potentials": {"cell_angstrom": [10.5, 10.5, 30.0], "elements": "O Si O Si O O O Si Si Si Si O O O O O O O Si O O O O O O O O Si Si O O O Si Si Si Si O O O O O Si O Si Si O O Si O O O Si Si Si O O Si O O O O O O O O O O Si Si O O Si O O O Hf Hf O O O O Hf Hf O O Hf O O O Hf Hf O Hf O O O O O O Hf Hf Hf O Hf Hf O O O O O O O O O Hf Hf Hf O O O O Hf Hf O O O Hf O O Hf O Hf Hf O Hf O O O O Hf O O O O Th O Th O Th O Th O O O O O Th O O O O Th Th Th O O O O", "tags": "000111001000100001110011001000101100001100001110000111111100111110111110122111221122221221111121112222111211111111122221222222111121212122122222111111111111111111111111", "positions_angstrom": [[5.39, 8.342, 5.954], [2.246, 3.444, 6.038], [2.34, 6.485, 8.022], [2.516, 9.017, 11.529], [1.063, 8.938, 12.297], [9.157, 9.704, 13.111], [1.194, 2.421, 5.32], [0.856, 8.887, 6.536], [5.568, 6.852, 15.07], [4.861, 2.137, 6.652], [2.404, 6.354, 6.392], [0.125, 1.775, 7.645], [9.646, 9.512, 10.493], [1.341, 10.381, 6.098], [5.27, 7.155, 8.269], [6.27, 3.005, 6.664], [5.158, 4.375, 8.512], [1.551, 1.76, 9.777], [1.724, 1.351, 11.314], [5.384, 4.474, 17.331], [3.773, 2.955, 5.745], [7.704, 4.504, 8.548], [0.298, 0.895, 11.932], [5.736, 7.143, 13.341], [3.962, 6.274, 6.024], [1.108, 8.76, 8.134], [2.531, 8.12, 10.192], [6.443, 4.4, 7.517], [5.823, 9.786, 6.567], [7.312, 9.922, 5.978], [4.103, 6.033, 15.426], [1.628, 7.661, 5.798], [5.298, 8.424, 12.364], [7.173, 1.877, 10.803], [0.986, 2.712, 8.625], [5.941, 8.342, 9.125], [6.418, 5.698, 6.525], [5.719, 9.681, 8.196], [2.762, 0.101, 11.285], [3.625, 8.491, 12.605], [4.353, 1.982, 8.203], [0.433, 1.247, 6.142], [5.031, 0.62, 6.094], [8.786, 10.09, 6.531], [8.944, 4.028, 9.552], [5.387, 8.288, 10.7], [7.199, 2.157, 12.395], [1.553, 7.498, 9.035], [9.752, 8.802, 6.268], [9.444, 0.815, 5.679], [1.853, 4.984, 5.702], [2.663, 4.061, 11.613], [10.488, 5.869, 11.13], [4.089, 4.706, 16.391], [4.929, 8.417, 15.402], [3.85, 4.602, 12.544], [10.238, 9.876, 11.949], [2.241, 2.588, 12.217], [0.121, 3.906, 9.272], [8.699, 10.322, 8.146], [7.556, 8.337, 9.372], [9.091, 5.07, 10.772], [6.052, 9.721, 12.917], [0.354, 6.76, 9.809], [7.346, 0.312, 10.394], [2.088, 3.343, 7.636], [3.33, 3.707, 10.158], [8.32, 9.762, 9.597], [4.594, 3.122, 9.342], [5.724, 2.558, 10.393], [8.015, 9.062, 15.609], [5.295, 6.881, 6.667], [6.186, 1.993, 18.834], [7.82, 0.541, 24.676], [7.492, 9.291, 22.863], [5.541, 5.796, 20.427], [7.472, 5.296, 17.173], [0.986, 7.695, 20.974], [10.26, 0.546, 24.625], [4.963, 9.297, 22.666], [6.209, 7.571, 21.016], [5.749, 2.288, 16.853], [1.129, 4.041, 23.151], [2.569, 4.039, 24.678], [5.01, 7.545, 24.625], [8.965, 5.791, 24.251], [1.034, 4.102, 21.01], [7.82, 4.041, 24.68], [2.242, 2.291, 22.864], [0.007, 2.379, 20.44], [6.371, 9.046, 17.008], [8.984, 1.982, 19.081], [7.377, 2.263, 20.401], [6.246, 0.551, 21.008], [2.57, 0.54, 24.677], [9.32, 4.75, 18.071], [9.992, 6.722, 12.379], [0.906, 0.625, 20.953], [7.492, 2.292, 22.864], [3.714, 5.79, 24.252], [3.715, 9.289, 24.251], [6.379, 4.042, 23.153], [7.617, 3.292, 16.861], [9.523, 2.605, 17.257], [10.278, 9.394, 20.564], [2.242, 9.291, 22.863], [6.272, 3.978, 20.997], [2.279, 7.509, 17.209], [6.042, 0.359, 16.254], [6.329, 2.374, 14.804], [5.61, 9.423, 18.843], [7.111, 5.832, 19.111], [0.971, 5.955, 19.019], [0.387, 3.447, 15.981], [2.388, 4.33, 19.465], [1.128, 0.541, 23.152], [8.966, 2.291, 24.253], [10.26, 4.046, 24.622], [10.214, 2.298, 22.667], [2.746, 4.54, 17.291], [7.82, 7.541, 24.677], [1.13, 7.541, 23.15], [8.965, 9.291, 24.252], [2.569, 7.539, 24.676], [10.214, 9.3, 22.666], [10.213, 5.8, 22.666], [7.182, 9.256, 20.182], [0.224, 8.94, 15.638], [8.899, 3.666, 20.846], [2.132, 7.796, 19.2], [2.242, 5.789, 22.863], [9.675, 9.858, 17.028], [6.379, 7.541, 23.152], [3.642, 6.067, 19.723], [6.379, 0.54, 23.151], [6.393, 7.011, 16.578], [7.492, 5.79, 22.865], [10.261, 7.546, 24.622], [8.664, 0.145, 20.657], [3.715, 2.29, 24.253], [4.964, 2.296, 22.669], [5.01, 4.045, 24.624], [5.01, 0.542, 24.624], [4.963, 5.799, 22.668], [5.721, 3.877, 13.435], [1.348, 5.003, 11.5], [9.446, 7.583, 14.295], [0.336, 8.933, 18.653], [2.566, 8.397, 15.182], [3.899, 1.603, 17.592], [2.158, 1.885, 16.234], [8.432, 2.581, 10.053], [8.972, 6.213, 15.999], [3.539, 2.918, 20.079], [1.043, 6.662, 14.779], [8.786, 7.937, 20.5], [7.406, 0.437, 14.256], [2.541, 0.085, 15.14], [0.459, 0.91, 17.298], [4.118, 3.376, 15.409], [8.051, 9.281, 18.228], [9.513, 5.78, 20.314], [4.172, 0.813, 19.815], [0.615, 5.614, 16.732], [0.948, 3.024, 18.7], [6.494, 5.37, 14.843], [2.993, 9.49, 19.612], [8.823, 1.041, 16.076]]}, "structure_after_r2SCAN": {"cell_angstrom": [10.5, 10.5, 30.0], "elements": "O Si O Si O O O Si Si Si Si O O O O O O O Si O O O O O O O O Si Si O O O Si Si Si Si O O O O O Si O Si Si O O Si O O O Si Si Si O O Si O O O O O O O O O O Si Si O O Si O O O Hf Hf O O O O Hf Hf O O Hf O O O Hf Hf O Hf O O O O O O Hf Hf Hf O Hf Hf O O O O O O O O O Hf Hf Hf O O O O Hf Hf O O O Hf O O Hf O Hf Hf O Hf O O O O Hf O O O O Th O Th O Th O Th O O O O O Th O O O O Th Th Th O O O O", "tags": "000111001000100001110011001000101100001100001110000111111100111110111110122111221122221221111121112222111211111111122221222222111121212122122222111111111111111111111111", "positions_angstrom": [[5.39, 8.342, 5.954], [2.246, 3.444, 6.038], [2.34, 6.485, 8.022], [2.537, 9.02, 11.502], [1.094, 8.93, 12.267], [9.154, 9.652, 13.036], [1.194, 2.421, 5.32], [0.856, 8.887, 6.536], [5.569, 6.802, 14.99], [4.861, 2.137, 6.652], [2.404, 6.354, 6.392], [0.125, 1.775, 7.645], [9.686, 9.491, 10.442], [1.341, 10.381, 6.098], [5.27, 7.155, 8.269], [6.27, 3.005, 6.664], [5.158, 4.375, 8.512], [1.561, 1.754, 9.759], [1.734, 1.345, 11.298], [5.376, 4.392, 17.177], [3.773, 2.955, 5.745], [7.704, 4.504, 8.548], [0.314, 0.87, 11.906], [5.772, 7.126, 13.26], [3.962, 6.274, 6.024], [1.108, 8.76, 8.134], [2.537, 8.113, 10.174], [6.443, 4.4, 7.517], [5.823, 9.786, 6.567], [7.312, 9.922, 5.978], [4.128, 5.932, 15.273], [1.628, 7.661, 5.798], [5.304, 8.414, 12.333], [7.19, 1.846, 10.757], [0.986, 2.712, 8.625], [5.941, 8.342, 9.125], [6.418, 5.698, 6.525], [5.719, 9.681, 8.196], [2.789, 0.103, 11.256], [3.634, 8.463, 12.564], [4.353, 1.982, 8.203], [0.433, 1.247, 6.142], [5.031, 0.62, 6.094], [8.786, 10.09, 6.531], [8.946, 4.0, 9.533], [5.382, 8.27, 10.673], [7.257, 2.151, 12.331], [1.553, 7.498, 9.035], [9.752, 8.802, 6.268], [9.444, 0.815, 5.679], [1.853, 4.984, 5.702], [2.65, 4.077, 11.597], [10.469, 5.864, 11.076], [4.079, 4.615, 16.241], [4.892, 8.342, 15.31], [3.827, 4.649, 12.504], [10.259, 9.844, 11.914], [2.234, 2.595, 12.187], [0.121, 3.906, 9.272], [8.699, 10.322, 8.146], [7.56, 8.318, 9.345], [9.078, 5.026, 10.76], [6.022, 9.736, 12.838], [0.339, 6.725, 9.736], [7.348, 0.278, 10.371], [2.088, 3.343, 7.636], [3.325, 3.696, 10.143], [8.336, 9.734, 9.589], [4.593, 3.119, 9.342], [5.736, 2.542, 10.366], [7.967, 8.997, 15.471], [5.295, 6.881, 6.667], [6.208, 1.918, 18.704], [7.856, 0.431, 24.487], [7.527, 9.181, 22.674], [5.55, 5.685, 20.258], [7.482, 5.207, 17.038], [1.036, 7.602, 20.794], [10.296, 0.436, 24.436], [4.999, 9.187, 22.477], [6.236, 7.449, 20.836], [5.743, 2.206, 16.752], [1.165, 3.931, 22.962], [2.604, 3.93, 24.489], [5.046, 7.436, 24.436], [9.001, 5.681, 24.062], [1.061, 3.987, 20.835], [7.855, 3.931, 24.491], [2.278, 2.181, 22.675], [0.044, 2.262, 20.254], [6.345, 8.981, 16.898], [9.002, 1.88, 18.915], [7.419, 2.163, 20.252], [6.284, 0.448, 20.831], [2.605, 0.43, 24.488], [9.338, 4.623, 17.907], [9.948, 6.789, 12.243], [0.969, 0.523, 20.762], [7.528, 2.182, 22.675], [3.75, 5.68, 24.064], [3.751, 9.18, 24.062], [6.415, 3.932, 22.964], [7.611, 3.206, 16.716], [9.511, 2.533, 17.108], [10.328, 9.29, 20.385], [2.277, 9.181, 22.674], [6.318, 3.886, 20.825], [2.289, 7.401, 17.033], [6.063, 0.299, 16.143], [6.315, 2.344, 14.7], [5.609, 9.351, 18.729], [7.139, 5.731, 18.969], [0.965, 5.863, 18.853], [0.391, 3.346, 15.818], [2.403, 4.242, 19.309], [1.164, 0.431, 22.963], [9.001, 2.182, 24.064], [10.296, 3.936, 24.433], [10.25, 2.188, 22.478], [2.74, 4.449, 17.139], [7.856, 7.431, 24.488], [1.165, 7.431, 22.96], [9.001, 9.181, 24.063], [2.605, 7.43, 24.487], [10.249, 9.19, 22.477], [10.249, 5.69, 22.477], [7.221, 9.152, 20.04], [0.179, 8.86, 15.514], [8.941, 3.559, 20.676], [2.189, 7.669, 19.03], [2.278, 5.68, 22.674], [9.679, 9.776, 16.924], [6.415, 7.431, 22.963], [3.654, 5.997, 19.54], [6.414, 0.43, 22.962], [6.374, 6.94, 16.492], [7.528, 5.68, 22.676], [10.296, 7.436, 24.433], [8.718, 0.049, 20.489], [3.75, 2.18, 24.064], [5.0, 2.187, 22.48], [5.045, 3.935, 24.435], [5.046, 0.433, 24.435], [4.999, 5.69, 22.479], [5.722, 3.847, 13.353], [1.322, 5.0, 11.466], [9.356, 7.524, 14.22], [0.324, 8.819, 18.465], [2.508, 8.347, 15.036], [3.914, 1.471, 17.478], [2.151, 1.814, 16.146], [8.437, 2.539, 9.978], [8.974, 6.151, 15.921], [3.596, 2.879, 19.891], [0.97, 6.598, 14.643], [8.822, 7.852, 20.342], [7.426, 0.415, 14.185], [2.506, 0.019, 14.995], [0.44, 0.829, 17.171], [4.07, 3.291, 15.267], [8.038, 9.192, 18.086], [9.519, 5.678, 20.168], [4.202, 0.712, 19.68], [0.618, 5.517, 16.585], [0.994, 2.913, 18.526], [6.551, 5.347, 14.724], [2.976, 9.406, 19.365], [8.831, 0.966, 15.918]]}, "run_times": ["melt and quench of 2 cells with the learned potential PET-MAD, 64 runs (168 atoms): 2,776 to 5,001 s each on 4 vCPUs (AMD EPYC, Intel Xeon).", "r²SCAN relaxation, 127 runs (168 atoms): 162 to 802 s each on 16 vCPUs (AMD EPYC, Intel Xeon).", "HSE06 single point, 4 runs (168 atoms): 509 to 933 s each on 16 vCPUs (AMD EPYC, Intel Xeon)."]}